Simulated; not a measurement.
{"formula": "Ca5Te3O14", "space_group": "Cmce", "property": "relaxed structure and formation energy", "method": {"name": "r²SCAN", "program": "our DFT code", "known_error": "On oxides and halides in our tests, it missed measured formation enthalpies by 0.07 eV per atom and volumes by 1% on average. Its competing phases and elements may have used any of our builds. Put on one zero, their energies agreed within 0.13 meV per atom in nine of ten, but about one magnetic run in fifty ended in another state."}, "notes": ["A learned potential took the relaxation's first steps, and DFT finished it. No distortion of lower symmetry was looked for, except any that an order of spins or orbitals brings, so the crystal may be unstable against one.", "The values with spin–orbit coupling rest on a further run, with no atom moved. All the others leave it out. In our tests on six compounds, our DFT code and VASP differed by 0.01 eV per atom on average in the coupling's effect on the formation energy.", "The hull is built from a list of measured and predicted phases of these elements, in the same method. Most of those were relaxed by a learned potential and then loosely by DFT, which in a few left the potential's cell as it was.", "A label such as Ca1 counts that element's sites, in the structure's order.", "The formation energy is relative to fcc Ca, trigonal Te and O₂ molecules.", "Our list of phases has no other structure of this formula, so none was compared.", "The gap in r²SCAN is typically 20 to 30% too narrow, by our tests."], "values": {"formation_energy_eV_per_atom": -2.271, "energy_above_hull_meV_per_atom": 0, "cohesive_energy_eV_per_atom": 4.86, "band_gap_eV": 2.61, "gap_is_direct": false, "least_direct_gap_eV": 2.73, "density_g_per_cm3": 4.71, "volume_Å3_per_atom": 12.93, "magnetic_order": "none", "formation_energy_with_spin_orbit_eV_per_atom": -2.261, "band_gap_with_spin_orbit_eV": 2.62, "least_direct_gap_with_spin_orbit_eV": 2.73, "dimensions_of_bonding": 3, "is_polar": false, "nearest_neighbours_Å": {"Te–O": 1.87, "Ca–O": 2.26}, "neighbours": {"Ca1": "8 O (4 at 2.49 and 4 at 2.75 Å) [distorted CaO₈ cube]", "Ca2": "8 O at 2.30 to 2.85 Å", "Ca3": "7 O (3 at 2.26, 2 at 2.41 and 2 at 2.57 Å) [1 more O at 3.27 Å]", "Te1 and Te2": "6 O at 1.87 to 1.97 Å [TeO₆ octahedron, angles 83 to 97°]", "O1": "1 Te at 1.87 Å and 3 Ca (1 at 2.26 and 2 at 2.85 Å)", "O2": "2 Te at 1.94 and 1.97 Å (140° apart) and 2 Ca at 2.57 Å", "O3": "1 Te at 1.90 Å and 3 Ca (1 at 2.26, 1 at 2.38 and 1 at 2.75 Å)", "O4": "1 Te at 1.92 Å and 3 Ca (1 at 2.30, 1 at 2.41 and 1 at 2.49 Å)"}, "shortest_distances_of_other_pairs_Å": {"Ca–Ca": 3.48}, "lowest_mixture_of_other_formulas": [{"formula": "Ca2TeO5", "space_group": "P2_1/c", "share_of_atoms": 0.727, "formation_energy_eV_per_atom": -2.377, "structure_is_by_analogy": true}, {"formula": "CaTeO4", "space_group": "Pbcn", "share_of_atoms": 0.273, "formation_energy_eV_per_atom": -1.963, "structure_is_from": "the Materials Project"}], "energy_above_that_mixture_meV_per_atom": -7}, "structure": {"cell": {"a": 10.443, "b": 10.397, "c": 10.477}, "sites": [["Ca", "4a", 0, 0, 0], ["Ca", "8e", 0.25, 0.0178, 0.25], ["Ca", "8f", 0, 0.2457, 0.7738], ["Te", "4b", 0.5, 0, 0], ["Te", "8c", 0.25, 0.25, 0], ["O", "8f", 0, 0.0552, 0.6695], ["O", "16g", 0.1272, 0.1206, 0.4367], ["O", "16g", 0.143, 0.1798, 0.1295], ["O", "16g", 0.165, 0.1317, 0.8879]], "relaxed_in": "r²SCAN", "before_relaxation": {"source": "a calculated one from the Materials Project", "space_group": "Cmce", "cell": {"a": 10.568, "b": 10.526, "c": 10.602}, "sites": [["Ca", "4a", 0, 0, 0], ["Ca", "8e", 0.25, 0.0177, 0.25], ["Ca", "8f", 0, 0.245, 0.7728], ["Te", "4b", 0.5, 0, 0], ["Te", "8c", 0.25, 0.25, 0], ["O", "8f", 0, 0.0548, 0.6701], ["O", "16g", 0.1272, 0.1205, 0.4351], ["O", "16g", 0.1429, 0.1792, 0.1297], ["O", "16g", 0.1644, 0.1315, 0.8876]]}}, "notes_on_the_results": {"notes": ["Through its 8 O, Ca1 shares edges with 8 Ca and 4 Te. Through its 8 O, Ca2 shares edges with 6 Ca and 4 Te, and corners with 2 Ca and 2 Te. Through its 7 O, Ca3 shares edges with 6 Ca and 3 Te, and corners with 3 Te. Through its 6 O, Te1 shares edges with 6 Ca, and corners with 2 Ca and 4 Te (Te–O–Te 140°). Through its 6 O, Te2 shares edges with 6 Ca, and corners with 4 Ca and 2 Te (Te–O–Te 140°).", "The relaxed crystal is itself among the listed phases, one from the Materials Project, and the Materials Project or the COD lists a sample in its space group.", "No moments survive from a start with parallel spins.", "The band gap is indirect, from the zone-boundary point k = (1, 0, 0) to Γ. The least direct gap lies at Γ. Here k is in the reciprocal axes of the conventional cell."]}, "run_times": {"relaxation_and_ground_state": ["The learned potential PET-MAD, first guess at the structure, which DFT may not use (44 atoms): 15 s on 4 vCPUs (AMD EPYC).", "Our DFT code, r²SCAN single point, 2 runs (44 atoms): 15 s (3×3×3 k-mesh, spin-polarised) and 16 s (72 k-points) on 16 vCPUs (AMD EPYC).", "Our DFT code, r²SCAN single point (44 atoms, 16 k-points): 18 s on 4 vCPUs (AMD EPYC).", "Our DFT code, r²SCAN relaxation (44 atoms, 3×3×3 k-mesh, 5 steps): 15 s on 16 vCPUs (AMD EPYC).", "Our DFT code, r²SCAN single point with band energies, 2 runs (44 atoms, 3×3×3 k-mesh): 13 s (bands at 8 k-points) and 29 s (bands at 42 k-points) on 16 vCPUs (AMD EPYC).", "Our DFT code, r²SCAN+SOC single point with band energies (44 atoms, 16 k-points, bands at 11 k-points): 47 s on 16 vCPUs (AMD EPYC).", "Together these used 38 vCPU-minutes."]}}